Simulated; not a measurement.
{"film": "amorphous Ga–Zn oxide (Ga:Zn = 1:5)", "defect": "one added H", "series": "Added H atoms in amorphous Ga–Zn oxide (Ga:Zn = 1:5), from site to site", "method": "Plane-wave PAW DFT in our DFT code, at the one k-point (¼, ¼, ¼) and at the film's own fixed lattice. r²SCAN found the structures, with the middle of a smooth cutoff at 330 eV in the searches and then at 540 eV. HSE06, DD-PBE0 and HISS are single points at those structures, at 510 eV. DD-PBE0 has 1/ε∞ = 0.288 of exact exchange, by the film's calculated ε∞, and HISS is a double range-separated hybrid. An even number of electrons was relaxed without spin, and then tested for a lower magnetic state in r²SCAN, but in the hybrids only at saddles with a narrow gap. \"HSE06, relaxed\" is no single point, but has each structure converged again in HSE06. At each charge DFT relaxed starting structures about the site, and for a full shell that stayed there a learned potential proposed more. The lowest form at the site was taken, which needn't be the lowest in the cell. Where hops were searched, it then settled, step by step, into any lower minimum that it reaches with its electrons kept, either over less than 0.2 eV or, if that minimum is no hop away, by a way no higher than its lowest hop. Values are for the settled form unless they say otherwise. H was searched throughout one sphere, of radius 3.5 Å about an O, so its forms lie at different places. At +1 it's a hydroxyl. At −1 it was searched as H⁻ on metal, and separately as a hydroxyl beside two electrons that metals trap within 4.2 Å of the H, and a level takes the lower of those in each method unless it says otherwise. That second search mostly began by drawing two metals together as the O between them made way. It had no learned potential, hops or settling, so how fast its form arises is unknown, and charge 0 wasn't started from it. A formation energy has the Fermi level at the conduction edge, counts O from ½O₂ and H from ½H₂ at rest, and has Kumagai and Oba's correction for a charge's images. A level (q/q′) is the Fermi level at which those charges tie. Levels are counted from the same method's conduction edge in the perfect cell, with its atoms at rest, so a negative one is in the gap and a positive one in the band. That edge is at Γ, from a 2×2×2 mesh. Electrons that spread over more than a quarter of the atoms are the band's, and give no value. Atoms' shares and charges, lengths and harmonic wavenumbers are r²SCAN's. A free energy adds the ideal gas and three modes for each atom that comes or goes, and no other change in the film's vibrations or edges. To see whether the glass itself had relaxed, each full shell's form was undone, with any missing O put back in the best of up to 25 holes. A form one hop away wasn't, and may include such a gain. It's the end of one of the lowest few hops, and others may end lower. In, Ga and Zn count as bonded to O within 2.65, 2.35 and 2.5 Å, and to H within 2.45, 2.2 and 2.25. A bond to O is broken or made if it passes that by 0.15 Å on both sides. Coordinates are in Å from the O, the vacant site, the H or the middle of two H.", "film's_making": "The film is modelled by 7 cubic, periodic and stoichiometric cells of 150 atoms, with no surface and no hydrogen of their own. A learned potential cooled each from a melt, at 30 K/ps from 1,900 to 700 K, at no pressure. Most compositions were cooled more slowly, but those like this one then tend to crystallise. 1 more of this film's cells was dropped for beginning to crystallise. r²SCAN relaxed the cells to zero pressure, though a cube keeps a shear stress of about 1 GPa, and aged them: it put a vacancy (neutral, and +2) or a proton at each O, or a hydride beside each metal atom, relaxed, undid that and relaxed again, and kept any form that was over 0.04 eV lower with no O–O or metal–metal bond. A wider search can still find lower ones. A sputtered or ALD film isn't made so, and its structure may differ.", "known_errors": "At 34 sites r²SCAN's search was repeated with twice the effort and another seed. Of their 60 forms, 49 kept their energy within 0.05 eV. Seven came out lower, by up to 0.4 eV (about 30% of r²SCAN's gap), and four higher, by up to 0.75. Forms in five compositions were relaxed again in cells eight times as large, in r²SCAN at the lower cutoff and with no new search. Some bare vacancies then gave their electrons to the band, and fell by 0.4 to 1.5 eV (30% of r²SCAN's gap or more), so the small cell can hold forms that a film wouldn't. They were all three neutral ones whose filled level lay within 0.3 eV of the conduction edge, three of 13 from there to 0.7, and seven of nine at +1 within 0.6, but none of 13 deeper forms. With electrons kept at the defect, 39 levels moved by 0.05 eV (root mean square; 4% of that gap), and 81 formation energies by 0.06, but 20 others, in which more than five atoms move over 0.5 Å, by 0.18 (15%). At the same structures, 16 r²SCAN levels differed in VASP by 0.04 eV, and 40 formation energies by 0.07 (root mean squares; 3 and 5% of the gap). From each method's conduction edge, 29 levels lay on average 0.57 eV higher in r²SCAN than in the RPA with G₀W₀'s edge, and 0.40 higher in HSE06 (19 and 14% of G₀W₀'s gap). DD-PBE0's and HISS's differed from the RPA's by 2 and 5% of it (root mean squares), though their gaps are 17% wider. Those tests were made before the hydroxyl was searched at −1. With about twice the starts its energy stayed within 0.05 eV at 17 of 24 sites, fell at six, by up to 0.3 eV (about 25% of r²SCAN's gap), and rose at one, by 0.4. A site then also starts from the whole cell's other minima, which lowered about one in eight, by a median of 0.3 eV and up to 1.2. Others may be missed by as much. In cells eight times as large, 20 forms with two electrons trapped beside one H were relaxed again too. Five of the nine whose filled level lay over r²SCAN's conduction edge or within 0.3 eV of it gave them to the band, but none of 11 deeper ones. With their electrons kept, their levels moved by 0.05 eV (root mean square; 3% of r²SCAN's gap). With the hydroxyl, 13 r²SCAN levels differed in VASP by 0.02 eV (2% of the gap), and 11 lay on average 0.57 eV over the RPA's, HSE06's 0.36 over, DD-PBE0's 0.04 under and HISS's 0.06 over (19, 12, 1 and 2% of G₀W₀'s gap). The correction for images puts its whole charge at the H, which by a model of two point charges lowers its level by about 0.02 eV.", "lab_check": "We found no measured thermodynamic level or formation energy of this defect in an amorphous film, so those and their trends with composition are unchecked. r²SCAN and HSE06 make H a shallow donor in crystalline ZnO, In₂O₃ and β-Ga₂O₃, as H or muonium is observed to be, while DD-PBE0 and HISS put its (+1/−1) level 0.3 eV under β-Ga₂O₃'s conduction edge. In dense amorphous InGaZnO₄ each method makes the lowest H⁺ stabler than the lowest H⁻ up to the conduction edge, in all eight cells, and in HSE06 no neutral atom was stable at any of 58 sites, as measured carriers and muons imply. A hydroxyl beside two trapped electrons, which was searched after that check, is stabler than the cell's lowest H⁺ at the edge in one of them in DD-PBE0 and HISS, and in none in r²SCAN or HSE06. With no bar set, H⁻'s filled level there (at the 50 or so sites where it stood out from the valence band) was on average 27% shallower in HSE06 than a measured state that grows with H but may be OH's, and 3 to 6% deeper in HISS and DD-PBE0. Five of hydrogen's harmonic wavenumbers in crystalline ZnO and In₂O₃ were 5.3% from measured ones in r²SCAN (root mean square, with the stretches' anharmonicity taken out), which just misses our bar of 5%. HSE06's gap of amorphous InGaZnO₄ is 21% under measured ones, and DD-PBE0's and HISS's are 8 to 9% over.", "cell": {"atoms": "Ga12 Zn60 O78", "side_Å": 12.43, "film's_density_g/cm³": 5.27}, "site": "cell 2, site 72, an O that was chosen at random, apart from its cell's others", "cell's_gap_eV": {"r²SCAN": 1.29, "HSE06": 2.49, "DD-PBE0": 3.56, "HISS": 3.38, "HSE06, relaxed": 2.52}, "calculated_static_permittivity_in_the_correction": 11.1, "charges": [{"charge": "+1", "starting_structures": "50, of which 8 went to another place or bonding", "hydrogen_is": "a hydroxyl", "hydrogen": [{"nearest_O_Å": 0.997, "next_O_Å": 1.76, "between_those_O_Å": 2.72, "nearest_O's_metals": "Zn at 1.92 Å (4 O), Zn at 2.07 Å (4 O), Zn at 2.09 Å (4 O)", "Bader_charge_e": 0.62}], "from_the_chosen_site_Å": 2.95, "film's_change": {"furthest_move": "O by 0.93 Å", "move_over_0.5_Å": "1 O", "bonds_broken": "2 Zn–O"}, "atoms_within_3.5_Å_xyz": "H 0.00 0.00 0.00; O -0.54 -0.83 0.13; O 0.88 1.47 0.40; Zn 0.28 -1.48 1.74; Zn -0.29 -1.72 -1.72; Zn -2.42 0.02 0.48; Zn -0.17 1.73 2.10; O -0.17 -0.17 -2.76; O 2.26 -0.97 1.42; O -1.93 0.95 2.06; Zn 2.50 0.94 1.39; Ga 0.97 2.70 -0.93; Zn -1.67 0.98 -2.50; Zn 2.81 -1.57 -0.37; O 1.43 -2.57 -1.38; O -3.00 0.95 -1.10; O -0.62 2.73 -1.94", "H's_wavenumbers_cm⁻¹": [3135, 1128, 1018], "formation_energy_eV": {"r²SCAN": -0.68, "HSE06": -0.46, "DD-PBE0": -0.04, "HISS": -0.24, "HSE06, relaxed": -0.45}, "of_which_the_images'_correction_in_r²SCAN_eV": 0.14, "a_lower_form_one_hop_away": {"hop": "the proton moves to another O", "barrier_in_r²SCAN_eV": 1.01, "formation_energy_eV": {"r²SCAN": -0.89, "HSE06": -0.67, "DD-PBE0": -0.25, "HISS": -0.43, "HSE06, relaxed": -0.66}}, "to_add_for_a_free_energy_eV": {"for its H, against 0.05 bar of H₂": {"100 °C": 0.45}}}, {"charge": "0", "searched_without": "any start from the hydroxyl beside trapped electrons, which with one electron may be a form too, and the lowest", "starting_structures": "2, of which 1 trapped their charge elsewhere in the film and 1 gave electrons to the conduction band", "no_form": "r²SCAN found none here, and the hybrids weren't tried."}, {"charge": "−1", "searched_as": "H⁻ on metal", "starting_structures": "45, of which 16 went to another place or bonding and 1 gave electrons to the conduction band", "hydrogen_is": "H on metal", "hydrogen": [{"nearest_O_Å": 2.462, "its_metals": "Ga at 1.61 Å (3 O), Zn at 1.96 Å (4 O)", "Bader_charge_e": -0.45}], "from_the_chosen_site_Å": 1.3, "film's_change": {"furthest_move": "O by 1.23 Å", "move_over_0.5_Å": "2 O and 1 Ga", "bonds_broken": "1 Ga–O and 2 Zn–O", "bonds_made": "2 Zn–O"}, "atoms_within_3.5_Å_xyz": "H 0.00 0.00 0.00; Ga 0.38 1.56 0.14; Zn 0.47 -1.67 -0.91; O 1.71 -1.62 0.71; O -0.12 -0.67 -2.51; O -1.13 2.09 1.12; O 2.00 1.67 0.97; Zn -0.93 1.11 -2.38; O 0.11 2.46 -1.42; Zn 2.86 -0.03 0.72; Zn -0.82 0.91 2.86; O -2.58 1.13 -1.37; Ga 0.86 -1.82 2.39; O -0.80 -2.50 2.14; O -1.11 -3.03 -1.15; O 0.65 -0.24 3.40", "H's_wavenumbers_cm⁻¹": [1710, 756, 693], "formation_energy_eV": {"r²SCAN": 1.18, "HSE06": 1.02, "DD-PBE0": 0.58, "HISS": 0.73, "HSE06, relaxed": 1.01}, "of_which_the_images'_correction_in_r²SCAN_eV": 0.12, "a_lower_form_one_hop_away": {"hop": "H moves among the metals", "barrier_in_r²SCAN_eV": 0.58, "formation_energy_eV": {"r²SCAN": 0.79, "HSE06": 0.66, "DD-PBE0": 0.23, "HISS": 0.41, "HSE06, relaxed": 0.64}}, "to_add_for_a_free_energy_eV": {"for its H, against 0.05 bar of H₂": {"100 °C": 0.31}}}, {"charge": "−1", "searched_as": "a hydroxyl beside two trapped electrons", "starting_structures": "83, of which 30 went to another place or bonding, 24 gave electrons to the conduction band and 3 trapped their charge elsewhere in the film. The structure given was relaxed from a minimum of another search in this cell", "hydrogen_is": "a hydroxyl", "hydrogen": [{"nearest_O_Å": 0.972, "next_O_Å": 2.18, "between_those_O_Å": 2.76, "nearest_O's_metals": "Zn at 2.03 Å (4 O), Zn at 2.10 Å (4 O), Zn at 2.11 Å (4 O)", "Bader_charge_e": 0.58}], "trapped_electrons": {"of_the_highest_filled_level": "Zn with 3 O has 20% (and gains 0.64 e), Zn with 3 O has 14% (and gains 0.31 e), Zn with 3 O has 12% (and gains 0.25 e)", "closest_of_those_metals": "Zn–Zn at 2.51 Å, against 3.05 in the perfect film"}, "from_the_chosen_site_Å": 3.08, "film's_change": {"furthest_move": "O by 3.63 Å", "move_over_0.5_Å": "2 O and 1 Zn", "bonds_broken": "5 Zn–O", "bonds_made": "4 Zn–O"}, "atoms_within_3.5_Å_xyz": "H 0.00 0.00 0.00; O -0.52 0.32 -0.75; O 0.80 1.53 1.34; Zn -0.65 2.18 0.05; Zn 1.09 0.63 -2.07; Zn -2.17 -0.96 -0.53; O 2.09 1.99 -1.12; O 1.71 -1.16 -2.30; O 2.85 -1.09 0.74; O -2.00 2.00 1.43; Ga 2.50 1.87 0.65; Zn 0.54 0.26 3.15; Zn 2.36 -2.17 -0.76; O -1.58 -2.45 -1.62; Zn 0.08 -2.24 -2.67", "H's_wavenumbers_cm⁻¹": [3646, 916, 786], "trapped_electrons'_Kohn–Sham_level_eV": {"r²SCAN": -0.63, "HSE06": -1.31, "DD-PBE0": -2.25, "HISS": -1.81, "HSE06, relaxed": -1.29}, "formation_energy_eV": {"r²SCAN": 0.7, "HSE06": 0.5, "DD-PBE0": 0.1, "HISS": 0.39, "HSE06, relaxed": 0.49}, "of_which_the_images'_correction_in_r²SCAN_eV": 0.09, "to_add_for_a_free_energy_eV": {"for its H, against 0.05 bar of H₂": {"100 °C": 0.45}}, "relaxed_at_+1,_in_r²SCAN_at_the_lower_cutoff": {"over_the_form_given_at_+1_eV": 1.23, "film's_furthest_atom_from_its_first_place_Å": 3.67}}], "level_(+1/−1)_from_the_conduction_edge_eV": {"r²SCAN": 0.69, "HSE06": 0.48, "DD-PBE0": 0.07, "HISS": 0.32, "HSE06, relaxed": 0.47}, "that_level_with_each_form_at_−1_eV": {"searched as H⁻ on metal": {"r²SCAN": 0.93, "HSE06": 0.74, "DD-PBE0": 0.31, "HISS": 0.49, "HSE06, relaxed": 0.73}, "searched as a hydroxyl beside two trapped electrons": {"r²SCAN": 0.69, "HSE06": 0.48, "DD-PBE0": 0.07, "HISS": 0.32, "HSE06, relaxed": 0.47}}, "that_level_with_the_lower_forms_one_hop_away_eV": {"r²SCAN": 0.8, "HSE06": 0.58, "DD-PBE0": 0.18, "HISS": 0.41, "HSE06, relaxed": 0.57}, "stable_charge_at_the_conduction_edge,_before_any_hop": {"r²SCAN": "+1", "HSE06": "+1", "DD-PBE0": "+1", "HISS": "+1", "HSE06, relaxed": "+1"}, "those_methods_agree_on_it": true, "notes": ["In the first form at −1, the film doesn't go back once the defect is undone, but in r²SCAN stays 0.13 eV over where it began.", "In the second form at −1, the film doesn't go back once the defect is undone, but in r²SCAN stays 1.18 eV over where it began."], "note_on_the_runs": "A run of rough relaxations has up to four, with the time of all and the steps of the longest.", "run_times": ["rough r²SCAN relaxations of a search, in our DFT code, 54 runs (150 to 151 atoms): 48 to 2,691 s each on 4 vCPUs (AMD EPYC, Intel Xeon).", "relaxations with a learned potential, and not DFT, 2 runs (151 atoms): 4 to 5 s each on one shared H100.", "r²SCAN relaxation and single point, in our DFT code, 6 runs (150 to 151 atoms): 128 to 328 s each on 8 vCPUs (AMD EPYC, Intel Xeon).", "single points in HSE06, DD-PBE0, HISS, with the search for lower states, in our DFT code, 4 runs (150 to 151 atoms): 37 to 64 s each on one H100.", "HSE06 relaxation and single point, in our DFT code, 4 runs (150 to 151 atoms): 20 to 36 s each on one H100.", "r²SCAN force constants by finite differences, in our DFT code, 3 runs (151 atoms): 126 to 690 s each on 8 vCPUs (AMD EPYC, Intel Xeon).", "the molecule H₂ in each method, in our DFT code (2 atoms): 46 s on one H200.", "single points in r²SCAN, HSE06, DD-PBE0, HISS, with the search for lower states, in our DFT code (150 atoms): 101 s on one H100.", "single points in HSE06, with the search for lower states, in our DFT code (150 atoms): 35 s on one H100."]}